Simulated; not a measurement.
{"formula": "Sc2MgAu6", "space_group": "C2/m", "property": "relaxed structure and formation energy", "method": {"name": "r²SCAN", "program": "our DFT code", "known_error": "On alloys and other crystals with few anions or none in our tests, it missed measured formation enthalpies by 0.05 eV per atom and volumes by 1.5% on average. Its competing phases and elements may have used any of our builds. Put on one zero, their energies agreed within 0.13 meV per atom in nine of ten, but about one magnetic run in fifty ended in another state."}, "notes": ["A learned potential took the relaxation's first steps, and DFT finished it. No distortion of lower symmetry was looked for, except any that an order of spins or orbitals brings, so the crystal may be unstable against one.", "The values with spin–orbit coupling rest on a further run, with no atom moved. All the others leave it out. In our tests on six compounds, our DFT code and VASP differed by 0.01 eV per atom on average in the coupling's effect on the formation energy.", "The hull is built from a list of measured and predicted phases of these elements, in the same method. Most of those were relaxed by a learned potential and then loosely by DFT, which in a few left the potential's cell as it was.", "In our tests the cohesive energies of 22 transition metals missed by 0.4 eV per atom on average, and a compound carries its elements' errors in proportion.", "The states at the Fermi level are averaged over about 0.1 eV.", "A label such as Au1 counts that element's sites, in the structure's order.", "The formation energy is relative to hcp Sc (ferromagnetic in r²SCAN, unlike the real metal; the moments lower that metal by about 40 meV per Sc atom), hcp Mg and fcc Au.", "Our list of phases has no other structure of this formula, so none was compared."], "values": {"formation_energy_eV_per_atom": -0.686, "energy_above_hull_meV_per_atom": 55, "cohesive_energy_eV_per_atom": 4.05, "band_gap_eV": 0.0, "states_at_fermi_level_per_eV_per_atom": 0.44, "unenhanced_sommerfeld_coefficient_mJ_per_K2_per_mol_of_atoms": 1.04, "density_g_per_cm3": 13.12, "volume_Å3_per_atom": 18.23, "magnetic_order": "none", "formation_energy_with_spin_orbit_eV_per_atom": -0.701, "band_gap_with_spin_orbit_eV": 0.0, "states_at_fermi_level_with_spin_orbit_per_eV_per_atom": 0.45, "dimensions_of_bonding": 3, "is_polar": false, "nearest_neighbours_Å": {"Mg–Au": 2.82, "Sc–Au": 2.85}, "neighbours": {"Sc": "10 Au at 2.85 to 2.92 Å, 2 Mg at 3.52 Å and 2 Sc at 3.60 Å", "Mg": "10 Au at 2.82 to 2.94 Å", "Au1": "3 Mg (1 at 2.82, 1 at 2.93 and 1 at 2.94 Å), 5 Au (2 at 2.84, 2 at 2.93 and 1 at 3.00 Å) and 2 Sc at 2.85 Å", "Au2": "4 Sc at 2.86 to 2.92 Å, 5 Au at 2.87 to 2.93 Å and 1 Mg at 2.91 Å"}, "lowest_mixture_of_other_formulas": [{"formula": "ScAu2", "space_group": "I4/mmm", "share_of_atoms": 0.667, "formation_energy_eV_per_atom": -0.874, "structure_is_from": "the Materials Project"}, {"formula": "Mg2Au3", "space_group": "I4/mmm", "share_of_atoms": 0.185, "formation_energy_eV_per_atom": -0.533, "structure_is_from": "Alexandria"}, {"formula": "MgAu3", "space_group": "Cmcm", "share_of_atoms": 0.148, "formation_energy_eV_per_atom": -0.408, "structure_is_from": "the Materials Project"}], "energy_above_that_mixture_meV_per_atom": 55}, "structure": {"cell": {"a": 4.999, "b": 15.069, "c": 5.009, "beta": 119.57}, "sites": [["Sc", "4g", 0, 0.164, 0], ["Mg", "2c", 0, 0, 0.5], ["Au", "4i", 0.3266, 0, 0.1739], ["Au", "8j", 0.1669, 0.3322, 0.3291]], "relaxed_in": "r²SCAN", "before_relaxation": {"source": "a calculated one from the Alexandria database", "space_group": "C2/m", "cell": {"a": 5.046, "b": 15.168, "c": 5.048, "beta": 119.52}, "sites": [["Sc", "4g", 0, 0.1641, 0], ["Mg", "2c", 0, 0, 0.5], ["Au", "4i", 0.3259, 0, 0.1714], ["Au", "8j", 0.1667, 0.3322, 0.3293]]}}, "notes_on_the_results": {"notes": ["No lower state came from starting with parallel or opposed spins."]}, "run_times": {"relaxation_and_ground_state": ["The learned potential PET-MAD, first guess at the structure, which DFT may not use (9 atoms): 15 s on 4 vCPUs (AMD EPYC).", "Our DFT code, r²SCAN single point, 6 runs (9 atoms): from 11 s (192 k-points, light settings) to 24 s (192 k-points, spin-polarised, light settings) on 4 vCPUs (AMD EPYC), summing to 1.8 min.", "Our DFT code, r²SCAN single point, 5 runs: from 13 s (9 atoms, 600 k-points) to 20 s (18 atoms, 96 k-points, spin-polarised, light settings) on 16 vCPUs (AMD EPYC), summing to 80 s.", "Our DFT code, r²SCAN relaxation, 2 runs (9 atoms, 4 steps): 11 s (240 k-points) and 20 s (600 k-points) on 16 vCPUs (AMD EPYC).", "Our DFT code, r²SCAN single point with band energies (9 atoms, 320 k-points, bands at 473 k-points): 16 s on 16 vCPUs (AMD EPYC).", "Our DFT code, r²SCAN single point with density of states (9 atoms, 120 k-points, 960-point k-mesh for the density of states): 11 s on 16 vCPUs (AMD EPYC).", "Our DFT code, r²SCAN+SOC single point with density of states (9 atoms, 120 k-points, 960-point k-mesh for the density of states): 44 s on 16 vCPUs (AMD EPYC).", "Together these used 57 vCPU-minutes."]}}